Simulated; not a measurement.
{"formula": "CaV2O4", "space_group": "C222_1", "property": "relaxed structure and formation energy", "method": {"name": "r²SCAN+U (U = 1 eV on V)", "program": "dft", "known_error": "On oxides and halides with a U in our tests, it missed measured formation enthalpies by 0.03 eV per atom and volumes by 1% on average. Its competing phases and elements may have used any of our builds. Put on one zero, their energies agreed within 0.13 meV per atom in nine of ten, but about one magnetic run in fifty ended in another state."}, "notes": ["A learned potential took the relaxation's first steps, and DFT finished it. No distortion of lower symmetry was looked for, except any that an order of spins or orbitals brings, so the crystal may be unstable against one.", "The hull is built from a list of measured and predicted phases of these elements, in the same method. Most of those were relaxed by a learned potential and then loosely by DFT, which in a few left the potential's cell as it was.", "The energies of the metals with a U, and of O₂, F₂ and Cl₂, each have a shift that is fitted to measured formation enthalpies.", "A label such as O1 counts that element's sites, in the structure's order.", "The formation energy is relative to fcc Ca, V's fitted energy and O₂'s fitted energy.", "Its gap is called direct or indirect in the zone of the magnetic cell, which is twice as large as the crystal's primitive cell and folds its bands.", "In our tests on oxides, the gap in r²SCAN with a U missed measured ones by 0.5 eV on average, and was about as often too wide as too narrow.", "r²SCAN+U can choose the wrong magnetic order, or give one to a crystal that really has none.", "With a U, an order of the d orbitals can distort a crystal far more than it really does."], "caution": "Some of these results are doubtful; see the notes after them.", "values": {"formation_energy_eV_per_atom": -2.801, "energy_above_hull_meV_per_atom": 9, "band_gap_eV": 1.4, "gap_is_direct": true, "least_direct_gap_eV": 1.4, "density_g_per_cm3": 4.62, "volume_Å3_per_atom": 10.57, "magnetic_order": "antiferromagnetic", "kind_of_order_is_decided_in_this_method": true, "net_moment_μB_per_formula_unit": 0.0, "dimensions_of_bonding": 3, "is_polar": false, "nearest_neighbours_Å": {"V–O": 1.93, "Ca–O": 2.31}, "neighbours": {"Ca": "8 O (6 at 2.31 to 2.40 and 2 at 2.74 Å) [1 more O at 3.15 Å]", "V": "6 O at 1.93 to 2.17 Å [VO₆ octahedron, uneven bonds, angles 81 to 96°]", "O1": "4 V (2 at 2.05 and 2 at 2.17 Å) and 2 Ca at 2.74 Å", "O2": "2 V at 1.93 Å (139° apart) and 2 Ca at 2.31 Å", "O3": "3 V (1 at 2.01, 1 at 2.03 and 1 at 2.08 Å) and 2 Ca at 2.36 and 2.40 Å"}, "shortest_distances_of_other_pairs_Å": {"V–V": 2.93, "Ca–Ca": 3.03, "Ca–V": 3.07}, "lowest_mixture_of_other_formulas": [{"formula": "V2O3", "space_group": "C2/c", "share_of_atoms": 0.714, "formation_energy_eV_per_atom": -2.517, "structure_is_from": "the Materials Project"}, {"formula": "CaO", "space_group": "Fm-3m", "share_of_atoms": 0.286, "formation_energy_eV_per_atom": -3.293, "structure_is_from": "the Materials Project"}], "energy_above_that_mixture_meV_per_atom": -62}, "measured": ["Measured on CaV2O4 (Pnma): optical gap 0.07 eV (onset of optical conductivity, optical conductivity from reflectivity).", "Measured on CaV2O4 (calcium ferrite type, Pnma): optical gap 0.07 eV (polycrystal, optical conductivity).", "Measured on CaV2O4 (Pnma): volume 10.54 Å³/atom (diffraction)."], "structure": {"cell": {"a": 3.031, "b": 9.789, "c": 9.98}, "sites": [["Ca", "4b", 0, 0.1142, 0.25], ["V", "8c", 0.0014, 0.3678, 0.0687], ["O", "4a", 0.9737, 0, 0], ["O", "4b", 0, 0.4363, 0.25], ["O", "8c", 0.0108, 0.2686, 0.8929]], "relaxed_in": "r²SCAN+U (U = 1 eV on V)", "before_relaxation": {"source": "a calculated one from the Open Quantum Materials Database", "space_group": "Cmcm", "cell": {"a": 3.065, "b": 9.86, "c": 10.009}, "sites": [["Ca", "4c", 0, 0.1149, 0.25], ["V", "8f", 0, 0.3659, 0.0704], ["O", "4a", 0, 0, 0], ["O", "4c", 0, 0.4454, 0.25], ["O", "8f", 0, 0.2674, 0.6092]]}}, "notes_on_the_results": {"notes": ["The crystal's relaxation began in space group Cmcm with 14 atoms in the primitive cell, and didn't keep that symmetry.", "Through its 8 O, Ca shares faces with 2 Ca, edges with 10 V, and corners with 2 Ca and 4 V. Through its 6 O, V shares edges with 5 Ca and 5 V, and corners with 2 Ca and 3 V (V–O–V 139 to 177°).", "The crystal lies 9 meV per atom above another structure of this formula, one from the Materials Project in space group P2_1/c. That structure has a formation energy of −2.810 eV per atom and 10.6 Å³ per atom, and is listed with 28 atoms in its primitive cell. On its own mesh of k-points, that structure's gap is 1.4 eV in r²SCAN+U (a full calculation may find another magnetic order, and a gap that differs by about 1 eV).", "Occupations of the d shells' natural orbitals, out of 1 for each spin, with U = 1 eV on V: V, majority 0.97, 0.96, 0.29, 0.21, 0.20 and minority 0.24, 0.19, 0.11, 0.09, 0.08.", "The electrons with a U may settle in several states, and this is the lowest that a search found in this cell. The orbitals with a U have less symmetry than the starting structure, and the atoms were free to follow."]}, "run_times": {"relaxation_and_ground_state": ["The learned potential PET-OMat, first guess at the structure, which DFT may not use (14 atoms): 6 s on 4 vCPUs (Intel Xeon).", "r²SCAN+U single point, 8 runs: from 15 s to 32 s (both of those: 14 atoms, 80 k-points, spin-polarised) on 4 vCPUs (AMD EPYC), summing to 3.0 min.", "r²SCAN+U single point, 13 runs (spin-polarised): from 12 s (14 atoms, 180 k-points, light settings) to 36 s (28 atoms, 90 k-points, light settings) on 16 vCPUs (AMD EPYC), summing to 4.3 min.", "r²SCAN+U search for the lowest filling of the orbitals, 3 runs (spin-polarised, light settings): from 39 s (28 atoms, 12 k-points) to 3.9 min (14 atoms, 20 k-points) on 4 vCPUs (AMD EPYC), summing to 5.8 min.", "r²SCAN+U relaxation, 8 runs (spin-polarised): from 14 s (14 atoms, 180 k-points, 2 steps) to 78 s (28 atoms, 60 k-points, 8 steps) on 16 vCPUs (AMD EPYC), summing to 6.0 min.", "r²SCAN+U single point with band energies, 2 runs (28 atoms, 120 k-points, spin-polarised): 57 s (bands at 23 k-points) and 85 s (bands at 89 k-points) on 16 vCPUs (AMD EPYC).", "Together these used 4.0 vCPU-hours."]}}